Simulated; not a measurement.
{"material": "amorphous Hf₅₅Al₄₅ oxide", "nominal_atomic_percent": {"Al": 16.22, "Hf": 19.82, "O": 63.96}, "how_its_cells_were_made": "The learned potential PET-MAD-S 1.6 cooled 6 melts of about 99 atoms (starting temperature 3800 to 4300 K) at 84 to 95 K/ps, with its pressure corrected to DFT's, to 45% of their starting temperature, and then to 300 K in a few ps. VASP, in r²SCAN+rVV10 without spin, then relaxed each glass's atoms and volume at 0 K. Springs kept the hot anions from pairing. So fast a quench leaves more disorder than a real glass has, and the composition may really crystallise or unmix.", "cell": "Number 3 of 6. One cell's values scatter about the glass's.", "atoms_in_the_cell": {"Al": 16, "Hf": 19, "O": 62}, "structure": {"method": "A learned potential's quench, last relaxed in r²SCAN+rVV10 by our DFT code.", "cubic_cell_side_angstrom": 10.497, "positions_angstrom": {"Al": [[8.44, 1.19, 5.43], [10.48, 6.16, 7.98], [1.1, 2.7, 1.63], [4.43, 1.46, 9.83], [5.99, 3.04, 4.3], [5.58, 8.44, 1.07], [2.57, 7.54, 1.76], [9.35, 1.03, 2.36], [3.31, 9.01, 9.65], [0.46, 4.13, 5.61], [1.48, 10.1, 1.67], [4.58, 7.6, 3.87], [6.62, 6.52, 5.7], [8.4, 8.93, 5.16], [2.67, 6.54, 7.75], [3.76, 1.56, 2.54]], "Hf": [[2.93, 10.35, 7.04], [8.33, 3.55, 6.99], [0.92, 1.3, 9.17], [9.35, 4.15, 3.28], [0.77, 5.42, 0.25], [5.72, 5.04, 8.19], [6.01, 8.31, 7.94], [9.57, 9.57, 7.88], [9.51, 8.03, 2.57], [6.14, 1.11, 7.14], [7.67, 0.01, 10.33], [6.35, 10.35, 3.57], [3.48, 3.1, 7.08], [8.71, 3.45, 10.27], [3.76, 4.07, 0.57], [8.31, 6.84, 10.27], [1.37, 7.73, 4.89], [6.61, 5.51, 2.33], [3.1, 4.58, 3.93]], "O": [[9.59, 0.27, 9.48], [10.24, 10.0, 2.18], [10.03, 4.79, 6.94], [4.59, 3.9, 4.97], [6.9, 6.68, 8.88], [1.95, 1.75, 7.43], [7.17, 5.04, 6.38], [3.63, 2.87, 9.19], [4.39, 2.1, 0.97], [1.02, 10.03, 8.06], [8.58, 6.04, 3.07], [7.48, 3.86, 8.8], [5.25, 1.63, 3.5], [10.12, 4.02, 1.34], [6.23, 10.05, 1.47], [1.27, 8.06, 2.82], [8.43, 1.64, 0.9], [5.02, 9.17, 4.32], [9.54, 3.03, 5.22], [2.19, 9.33, 5.52], [7.52, 7.91, 6.27], [9.61, 7.65, 8.4], [2.47, 5.85, 1.33], [9.89, 7.94, 4.63], [4.96, 9.88, 7.37], [5.28, 6.79, 6.84], [2.15, 3.82, 5.63], [7.53, 9.57, 8.46], [7.02, 10.43, 5.56], [1.28, 6.67, 6.61], [10.12, 6.88, 1.02], [3.66, 5.11, 7.62], [4.28, 7.82, 2.11], [10.15, 2.81, 9.05], [7.84, 8.87, 3.47], [2.6, 3.0, 2.68], [9.46, 10.17, 5.91], [5.02, 8.59, 9.92], [4.19, 1.35, 6.28], [5.96, 6.52, 4.08], [3.12, 6.64, 4.27], [0.56, 4.99, 4.04], [3.12, 8.2, 8.12], [2.84, 0.14, 2.58], [4.7, 4.66, 2.39], [3.23, 0.24, 9.32], [6.08, 1.06, 9.33], [6.71, 7.15, 1.2], [7.73, 4.95, 0.73], [8.44, 8.77, 0.49], [5.52, 3.11, 7.51], [1.79, 3.64, 0.25], [8.2, 1.0, 3.64], [7.01, 2.45, 5.58], [9.6, 5.35, 9.48], [5.0, 5.13, 10.05], [1.5, 6.08, 9.01], [10.45, 2.26, 2.89], [1.19, 1.14, 0.71], [2.21, 8.79, 0.53], [7.28, 3.8, 3.32], [8.28, 1.52, 7.29]]}}, "density": {"method": "The volume that VASP's r²SCAN+rVV10 gave after the learned potential's quench.", "known_error": "It was 4% from the measured density (root mean square) in 45 oxide glasses and dense films.", "g_per_cm3": 6.91}, "thermal_conductivity": {"method": "Calculated by the harmonic theory of Allen and Feldman, in r²SCAN+rVV10 without spin, by our plane-wave PAW DFT code. That relaxed the cell's atoms again at its volume, to 0.003 eV/Å, and found its force constants by perturbation theory, at 500 eV and Γ. They were interpolated to 4×4×4 wavevectors, with the long-ranged forces of the Born charges. A mode's diffusivity sums its couplings to the others by the heat flux, and we gave that sum's delta function a Gaussian's standard deviation of 1.3 meV, which is four spacings of the lower half of the modes. The modes have Bose–Einstein statistics, and the structure is frozen at every temperature. Anharmonicity, the long free paths of sound waves, any electrons' heat and a film's interfaces are left out.", "known_error": "It usually reads low, and it failed its check on films. For about 55 bulk oxide glasses at room temperature, it gave a median 0.8 of the measured value, and 0.65 to 1.1 for eight in ten. About a quarter of those were measured as diffusivities, which we multiplied by our own heat capacities. For 19 oxide and nitride films the median was 0.8 too, but that range was 0.5 to 1.6, and it predicted the changes between one laboratory's films no better than assuming none. In–Zn and In–Ga–Zn oxides read 0.45 to 0.75, and no oxide of Hf or Zr could be checked. Other temperatures are nearly unchecked, and the cold values can be much lower still, as Si₃N₄'s was at 100 K.", "at_300_k_w_per_m_k": 0.84, "along_x_y_and_z_at_300_k_w_per_m_k": [0.865, 0.892, 0.763], "by_temperature_w_per_m_k": {"100 K": 0.374, "150 K": 0.538, "200 K": 0.668, "250 K": 0.767, "300 K": 0.84, "400 K": 0.935, "500 K": 0.99, "600 K": 1.02}}, "dielectric_response": {"method": "Perturbation theory in r²SCAN+rVV10 by our DFT code, on a shifted 2×2×2 mesh, with the ions' part from the harmonic modes at Γ. One soft mode can dominate that part in a cell.", "known_error": "These weren't themselves checked against measurements. In 356 oxide cells both constants were a median 2% above those of a method in VASP, whose static constant erred by about 25% against measured oxides. That one was 1.6 to 1.8 times too high for five of nine films with much La or Zr, and only 0.4 to 0.6 of the four highest measured constants, those of Nb₂O₅, SrTa₂O₆, LaLuO₃ and a bismuth borate.", "electronic_dielectric_constant": 3.68, "static_dielectric_constant": 14.4, "mean_born_charges_e": {"Al": 2.87, "Hf": 4.82, "O": -2.22}}, "run_times": ["r²SCAN+rVV10 relaxation, perturbation theory with a field and Allen–Feldman sums in our DFT code (97 atoms): 580 s on 16 vCPUs (AMD EPYC)."]}